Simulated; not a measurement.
{"property": "core-level binding energies and their shifts (XPS)", "molecule": "Ga(acac)3", "molecule_name": "tris(acetylacetonato)gallium", "structure_from": "One conformer of a single free molecule, which r²SCAN+rVV10 in our DFT code relaxed from the learned potential OrbMol's. Some such vapours are largely dimers, and some of these compounds may never have been made.", "series": ["Core levels of compounds of Ga, as free molecules, changing the ligands", "Core levels of the compounds M(acac)3, as free molecules, changing the central atom M"], "definition": "A binding energy is the energy that takes one electron out of that atom's core shell, with the other electrons relaxed and the nuclei held, as in the main line of an X-ray photoelectron spectrum (XPS). It counts from the vacuum level. A shift is this line less the other, so that a positive one is a higher binding energy. Its initial-state part is the change in the depth of the shell's Kohn–Sham level without a hole, and its final-state part is the rest, which is negative where the hole is better screened. Satellites, multiplets and vibrations are left out.", "method": "Plane-wave PAW DFT in VASP 6.6.1, in r²SCAN, HSE06, RPBE and PBEsol, all on that one structure, with a cutoff of 450 eV, real-space projectors, Gaussian smearing of 0.05 eV and a cube 21 Å wide, with the Coulomb kernel cut off. The PAW files are Ga_d, C, O and H. Each energy is the difference of two self-consistent total energies, with and without the hole (ΔSCF). The hole is spherical and has no spin, and the rest of the core is frozen. The runs have no spin. The electron leaves the molecule. With a hole the bands' fillings are held, with few or no empty bands, so VASP's warnings of too few bands and of their order are expected. The energy is minimised until a step gains under 3 meV, or for at most 40 steps (twice, if those still gain over 30), in PBEsol from the ground state's orbitals, and then in each other functional from the last one's. That aims at the state which grows out of the ground state, though where the hole pulls an empty level down, electrons can drift into it. Charges are Bader's, from critic2, and count the hole's own. They're only a rough guide to a shift, since a hole makes its atom's basin swell, and the border between two atoms of one element moves easily.", "scale": "The calculation gives only differences, so each functional is made to match one measured line of each element, which no shift depends on: Ga 2p3/2 at 1116.4 eV from the Fermi level in gallium (as given by the X-Ray Data Booklet), with HSE06 made to match r²SCAN on GaMe3 gas instead; C 1s at 290.84 eV in CH4 gas (as given by Wang and Chong, 2025); O 1s at 539.9 eV in H2O gas (as given by Ozaki et al., 2016). ", "known_errors": "Our lab check was on free molecules. r²SCAN missed 90 measured shifts between two gases or two atoms of one by 0.14 eV on average, or 7% of their mean size (HSE06 by 0.16 eV, RPBE by 0.21 eV and PBEsol by 0.17 eV), and by 0.8 at most, and had the right sign in 86 of the 86 of 0.2 eV or more. That met our own marks. It didn't cover all of this molecule's elements. The scale of Ga is set in a metallic crystal, and carries over to other materials less well. On such scales r²SCAN's binding energies of gases were off from measurements by -0.1 to +0.1 eV for Sn, -1.2 to -0.3 eV for Ti, -1.1 to -0.3 eV for Cr, +0.3 to +0.4 eV for Fe and +0.2 to +0.9 eV for Co (at most 0.3%), and no other element was tested. A distance between such a line and another element's has that error too, and shifts between like compounds should be surer. On the molecules by which we chose the PAW files, r²SCAN's shifts differed on average from those of all-electron PySCF, whose whole core relaxes, by 0.04 eV for Ga (2%; 4 molecules; 0.29 eV in the final-state part alone), 0.05 eV for C (1%; 10 molecules; 0.03 eV in the final-state part alone) and 0.03 eV for O (2%; 8 molecules; 0.05 eV in the final-state part alone). A line also depends on its structure: bonds 0.02 Å shorter moved one molecule's Hf 4f by 0.22 eV.", "lines": [{"line": "Ga 2p3/2", "atom": "Ga1", "which_is": "Ga bonded to 6 O", "atoms_like_it_with_itself": 1, "bond_lengths_ang": {"O": [1.95, 1.95, 1.95, 1.96, 1.96, 1.96]}, "binding_energy_eV": {"r²SCAN": 1122.53, "HSE06": 1122.69, "RPBE": 1122.35, "PBEsol": 1122.37}, "shifts": [{"from": "free GaMe3's Ga bonded to 3 C", "eV": {"r²SCAN": -0.62, "HSE06": -0.47, "RPBE": -0.66, "PBEsol": -0.7}, "initial-state_part_in_r²SCAN_eV": -1.01, "final-state_part_in_r²SCAN_eV": 0.39}], "in_r²SCAN": {"bader_charge_without_and_with_the_hole_e": [2.05, 2.47]}}, {"line": "C 1s", "atom": "C2", "which_is": "C bonded to 3 H and C", "atoms_like_it_with_itself": 6, "bond_lengths_ang": {"H": [1.09, 1.09, 1.09], "C": [1.5]}, "binding_energy_eV": {"r²SCAN": 290.43, "HSE06": 290.47, "RPBE": 290.36, "PBEsol": 290.43}, "shifts": [{"from": "free CH4's C bonded to 4 H", "eV": {"r²SCAN": -0.41, "HSE06": -0.37, "RPBE": -0.48, "PBEsol": -0.41}, "initial-state_part_in_r²SCAN_eV": 0.42, "final-state_part_in_r²SCAN_eV": -0.83}], "in_r²SCAN": {"bader_charge_without_and_with_the_hole_e": [0.17, -1.15]}}, {"line": "C 1s", "atom": "C3", "which_is": "C bonded to O and 2 C", "atoms_like_it_with_itself": 6, "bond_lengths_ang": {"O": [1.27], "C": [1.4, 1.5]}, "binding_energy_eV": {"r²SCAN": 292.14, "HSE06": 292.34, "RPBE": 291.89, "PBEsol": 292.1}, "shifts": [{"from": "free CH4's C bonded to 4 H", "eV": {"r²SCAN": 1.3, "HSE06": 1.5, "RPBE": 1.05, "PBEsol": 1.26}, "initial-state_part_in_r²SCAN_eV": 2.78, "final-state_part_in_r²SCAN_eV": -1.48}], "in_r²SCAN": {"bader_charge_without_and_with_the_hole_e": [0.7, -0.36]}}, {"line": "O 1s", "atom": "O4", "which_is": "O bonded to C and Ga", "atoms_like_it_with_itself": 6, "bond_lengths_ang": {"C": [1.27], "Ga": [1.95]}, "binding_energy_eV": {"r²SCAN": 536.8, "HSE06": 536.74, "RPBE": 536.67, "PBEsol": 536.89}, "shifts": [{"from": "free H2O's O bonded to 2 H", "eV": {"r²SCAN": -3.09, "HSE06": -3.16, "RPBE": -3.23, "PBEsol": -3.01}, "initial-state_part_in_r²SCAN_eV": -0.46, "final-state_part_in_r²SCAN_eV": -2.63}], "in_r²SCAN": {"bader_charge_without_and_with_the_hole_e": [-1.21, -0.72]}}, {"line": "C 1s", "atom": "C5", "which_is": "C bonded to H and 2 C", "atoms_like_it_with_itself": 3, "bond_lengths_ang": {"H": [1.08], "C": [1.4, 1.4]}, "binding_energy_eV": {"r²SCAN": 289.37, "HSE06": 289.36, "RPBE": 289.28, "PBEsol": 289.46}, "shifts": [{"from": "free CH4's C bonded to 4 H", "eV": {"r²SCAN": -1.47, "HSE06": -1.48, "RPBE": -1.56, "PBEsol": -1.38}, "initial-state_part_in_r²SCAN_eV": 0.03, "final-state_part_in_r²SCAN_eV": -1.5}], "in_r²SCAN": {"bader_charge_without_and_with_the_hole_e": [0.01, -1.27]}}], "agreement_of_the_functionals": {"shifts_whose_sign_they_agree_on": 5, "shifts_whose_sign_they_disagree_on": 0, "their_mean_span": "0.24 eV, or 17% of the shifts' mean size"}, "structure": {"about": "In Å. The atoms with lines are numbered.", "atoms": ["Ga1 0.00 0.00 0.00", "C2 -3.19 2.22 -1.67", "C3 -2.30 1.04 -1.39", "O4 -1.25 1.31 -0.73", "C5 -2.66 -0.22 -1.87", "C -2.33 -2.66 -2.34", "C -1.88 -1.37 -1.72", "O -0.77 -1.43 -1.10", "H -2.40 -3.42 -1.56", "H -3.29 -2.57 -2.85", "H -1.57 -3.01 -3.04", "H -3.58 -0.31 -2.42", "H -2.62 2.99 -2.19", "H -3.51 2.65 -0.72", "H -4.06 1.95 -2.27", "C 2.06 -3.21 1.85", "C 0.97 -2.21 1.59", "O 1.25 -1.32 0.73", "C -0.23 -2.31 2.30", "C -1.29 -1.40 2.18", "C -2.51 -1.57 3.04", "O -1.32 -0.39 1.40", "H 1.79 -3.94 2.62", "H 2.97 -2.69 2.14", "H 2.28 -3.74 0.92", "H -0.34 -3.12 3.00", "H -3.39 -1.65 2.39", "H -2.65 -0.67 3.64", "H -2.45 -2.44 3.68", "C 3.18 1.15 -2.54", "C 2.29 1.14 -1.34", "O 1.29 0.36 -1.42", "C 2.60 1.95 -0.24", "C 1.83 2.04 0.92", "C 2.24 2.98 2.02", "O 0.76 1.39 1.14", "H 3.56 0.14 -2.71", "H 2.59 1.42 -3.42", "H 4.02 1.84 -2.44", "H 3.49 2.56 -0.30", "H 1.43 3.69 2.20", "H 2.37 2.41 2.94", "H 3.16 3.51 1.78"]}, "run_times": ["the ground state of a molecule in VASP, in PBEsol and then RPBE and then r²SCAN and then HSE06 (43 atoms): 692 s on 16 vCPUs (AMD EPYC).", "a core hole of a molecule in VASP, in PBEsol and then RPBE and then r²SCAN and then HSE06, 5 runs (43 atoms): 473 to 812 s each on 16 vCPUs (AMD EPYC, Intel Xeon)."]}